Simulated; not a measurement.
{"formula": "Ga3AlAs4", "space_group": "P-43m", "property": "a dopant's or impurity's charge states, levels and formation energy", "of": {"defect": "interstitial Mo"}, "series": ["Guests between the atoms in Ga3AlAs4 (P-43m)", "Mo between the atoms in different crystals"], "results": {"r²SCAN": {"method": {"name": "r²SCAN supercell at one k-point, searched from several starting structures in PBEsol, corrected for its size, and set against HSE06's band edges, with the energies of the states that are stable or nearly so from a larger supercell of 96 atoms at four k-points", "program": "VASP 6.6.1 for the supercells and the alignment of the band edges, and our DFT code for the host's permittivities, gap in HSE06 and competing phases, with our own scripts for the search, the relaxations and the size correction", "known_error": "As it's run here, against 10 measured levels of interstitials (all in Si or Ge), this method was 0.08 eV off on average, or 7% of the gap (18% at worst), where guessing mid-gap is 27% off. Any that it didn't find in the gap (2) count as at its edge. That passed our mark. As it's run here, against 33 measured levels of 4d and 5d metals on a site (21 in Si or Ge), this method was 0.18 eV off on average, or 14% of the gap (35% at worst), and mostly too high, where guessing mid-gap is 26% off. Any that it didn't find in the gap (5) count as at its edge. That passed our mark. The tests of the method as it's run here weren't blind: the calculation, and our rules for which values count, were refined after results on those cases had been seen, though nothing was fitted to them. Formation energies were checked only for 8 interstitial 3d metals in Si, and were 0.43 eV (16%) from measured ones on average, and mostly too low.", "formation_energies": "They are VASP's, all lowered by 0.02 eV, which is our DFT code's difference from it on single points at a charge of 0, each with its own elements. That is because VASP's PAW files here are lighter."}, "values": {"host_band_gap_in_HSE06_eV": 1.67, "stable_charges": [2, 1, 0], "transition_levels": [{"charges": "+2/+1", "above_valence_band_eV": 0.36, "below_conduction_band_eV": 1.31}, {"charges": "+1/0", "above_valence_band_eV": 0.82, "below_conduction_band_eV": 0.85}], "formation_energy_with_fermi_level_at_valence_band_top_eV": {"+3": 2.54, "+2": 2.43, "+1": 2.79, "0": 3.62, "-1": 6.02}, "formation_energy_with_fermi_level_in_mid_gap_eV": 3.62, "growth_for_these_energies": {"favours_the_defect": "most", "chemical_potentials_from_elements_at_0_K_eV": {"Mo": -0.13}, "in_equilibrium_with": ["solid Mo₃Ga from the Materials Project", "solid Mo₅As₄ from the Materials Project", "solid GaAs from the Materials Project"]}, "unpaired_electrons": {"+2": 2, "+1": 1, "0": 0}, "capture_of_a_carrier": {"check_of_the_relaxation_energy": {"method": "r²SCAN in VASP, on its own structures, corrected for each cell's size", "in_the_first_supercell_at_one_k_point_eV": 0.13, "in_96_atoms_with_four_k_points_eV": 0.16}, "charge_before": 1, "captures": "electron", "zero_phonon_line_eV": 0.85, "relaxation_energy_eV": 0.13, "mean_phonon_energy_meV": 28, "huang_rhys_factor": 4.6, "classical_barrier_to_nonradiative_capture_eV": 1.0, "emission_peak_if_radiative_eV": 0.72, "emission_width_at_300_K_eV": 0.2}}, "bader_charges": {"method": "Bader's partition of r²SCAN's density in our DFT code, on VASP's structures and spins, in units of e. They are usually much smaller than formal charges.", "by_the_cell's_charge": {"+2": {"guest": 0.55, "nearest_neighbours": [{"element": "Ga", "count": 3, "mean_charge": 0.7, "in_the_perfect_crystal": 0.77}, {"element": "Al", "count": 1, "mean_charge": 2.1, "in_the_perfect_crystal": 2.1}, {"element": "As", "count": 6, "mean_charge": -1.06, "in_the_perfect_crystal": -1.1}]}, "+1": {"guest": 0.37, "nearest_neighbours": [{"element": "Ga", "count": 3, "mean_charge": 0.69, "in_the_perfect_crystal": 0.77}, {"element": "Al", "count": 1, "mean_charge": 2.12, "in_the_perfect_crystal": 2.1}, {"element": "As", "count": 6, "mean_charge": -1.09, "in_the_perfect_crystal": -1.1}]}, "0": {"guest": 0.2, "nearest_neighbours": [{"element": "Ga", "count": 3, "mean_charge": 0.68, "in_the_perfect_crystal": 0.77}, {"element": "Al", "count": 1, "mean_charge": 2.13, "in_the_perfect_crystal": 2.1}, {"element": "As", "count": 6, "mean_charge": -1.12, "in_the_perfect_crystal": -1.1}]}}}, "second_code": {"method": "Our DFT code repeated the stable states in r²SCAN as single points on VASP's structures and spins, with its own PAW files and its own energies of the elements. It then searched each for a lower electronic state, with the spin free and the atoms held. The structures, the band edges, any change in a larger supercell and any hydrogen-like estimate are taken from the first calculation, so those aren't checked.", "levels_above_valence_band": {"(+2/+1)": {"VASP_eV": 0.36, "dft_eV": 0.38, "difference_as_percent_of_the_gap": 1.0}, "(+1/0)": {"VASP_eV": 0.82, "dft_eV": 0.84, "difference_as_percent_of_the_gap": 0.9}}, "formation_energy_from_the_elements_in_mid_gap": {"VASP_eV": 3.5, "dft_eV": 3.48, "difference_as_percent": -0.5}, "search_by_charge": {"+2": "It found no state more than 0.05 eV lower.", "+1": "It found no state more than 0.05 eV lower.", "0": "It found no state more than 0.05 eV lower."}}, "g0w0": {"method": "Our DFT code ran G₀W₀ from r²SCAN, without spin–orbit coupling, on the host's own cell, with a k-mesh of 3×3×3, and on the defect's closed shells, with the supercell's 48 sites and one k-point. A closed shell's quasiparticle gives the level with the atoms held, and our own code corrects that for the cell's size, taking its charge as a point. VASP's energy of the relaxation that follows is added where an electron leaves, and subtracted where one arrives. A level that takes several electrons at once is the mean of its steps. These levels weren't converged in the cell's size or checked against measurements, and a d or f level can depend strongly on the functional from which G₀W₀ starts.", "host's_gap_eV": 1.77, "levels": {"(+1/0)": {"r²SCAN's_level_as_percent_of_HSE06's_gap": 49, "G₀W₀'s_level_above_its_valence_band_eV": 0.87, "as_percent_of_its_gap": 49, "steps": [{"from_charge": 0, "to_charge": 1, "G₀W₀'s_level_with_the_atoms_held_eV": 0.78, "r²SCAN's_relaxation_energy_eV": 0.14, "change_in_a_larger_supercell_eV": -0.06}]}}}}, "HSE06": {"method": {"name": "HSE06 supercell at one k-point, with the atoms relaxed from where r²SCAN left them after a search in PBEsol, and corrected for its size, with r²SCAN's changes of energy in a larger supercell of 96 atoms at four k-points", "program": "Our DFT code, after the semilocal runs in VASP 6.6.1, with our own scripts for the search, the relaxations and the size correction", "known_error": "As it's run here, against 9 measured levels of interstitials (all in Si or Ge), this method was 0.13 eV off on average, or 12% of the gap (28% at worst), where guessing mid-gap is 26% off. Any that it didn't find in the gap (2) count as at its edge. That missed our pass mark, since it lacked over a fifth of the levels. It gave no value for 1 more. As it's run here, against 33 measured levels of 4d and 5d metals on a site (21 in Si or Ge), this method was 0.12 eV off on average, or 10% of the gap (32% at worst), and mostly too high, where guessing mid-gap is 26% off. Any that it didn't find in the gap (6) count as at its edge. That passed our mark. The tests of the method as it's run here weren't blind: the calculation, and our rules for which values count, were refined after results on those cases had been seen, though nothing was fitted to them."}, "values": {"host_band_gap_eV": 1.67, "stable_charges": [2, 1, 0], "transition_levels": [{"charges": "+2/+1", "above_valence_band_eV": 0.4, "below_conduction_band_eV": 1.28}, {"charges": "+1/0", "above_valence_band_eV": 0.88, "below_conduction_band_eV": 0.79}], "capture_of_a_carrier": {"check_of_the_relaxation_energy": {"method": "r²SCAN in VASP, on its own structures, corrected for each cell's size", "in_the_first_supercell_at_one_k_point_eV": 0.14, "in_96_atoms_with_four_k_points_eV": 0.16}, "charge_before": 0, "captures": "hole", "zero_phonon_line_eV": 0.88, "relaxation_energy_eV": 0.15, "mean_phonon_energy_meV": 28, "huang_rhys_factor": 5.3, "classical_barrier_to_nonradiative_capture_eV": 0.91, "emission_peak_if_radiative_eV": 0.74, "emission_width_at_300_K_eV": 0.22}}}, "DD-RSH-CAM": {"method": {"name": "DD-RSH-CAM supercell at one k-point, with the atoms relaxed from where r²SCAN left them after a search in PBEsol, and corrected for its size, with r²SCAN's changes of energy in a larger supercell of 96 atoms at four k-points", "program": "Our DFT code, after the semilocal runs in VASP 6.6.1, with our own scripts for the search, the relaxations and the size correction", "known_error": "As it's run here, against 9 measured levels of interstitials (all in Si or Ge), this method was 0.23 eV off on average, or 20% of the gap (54% at worst), and mostly too high, where guessing mid-gap is 26% off. Any that it didn't find in the gap (2) count as at its edge. That missed our pass mark, since it lacked over a fifth of the levels. It gave no value for 1 more. As it's run here, against 31 measured levels of 4d and 5d metals on a site (21 in Si or Ge), this method was 0.17 eV off on average, or 13% of the gap (32% at worst), and mostly too high, where guessing mid-gap is 25% off. Any that it didn't find in the gap (6) count as at its edge. That passed our mark. It gave no value for 2 more. The tests of the method as it's run here weren't blind: the calculation, and our rules for which values count, were refined after results on those cases had been seen, though nothing was fitted to them."}, "values": {"host_band_gap_eV": 1.89, "stable_charges": [2, 1, 0], "transition_levels": [{"charges": "+2/+1", "above_valence_band_eV": 0.47, "below_conduction_band_eV": 1.42}, {"charges": "+1/0", "above_valence_band_eV": 0.94, "below_conduction_band_eV": 0.95}], "capture_of_a_carrier": {"check_of_the_relaxation_energy": {"method": "r²SCAN in VASP, on its own structures, corrected for each cell's size", "in_the_first_supercell_at_one_k_point_eV": 0.13, "in_96_atoms_with_four_k_points_eV": 0.16}, "charge_before": 1, "captures": "electron", "zero_phonon_line_eV": 0.95, "relaxation_energy_eV": 0.15, "mean_phonon_energy_meV": 26, "huang_rhys_factor": 5.7, "classical_barrier_to_nonradiative_capture_eV": 1.09, "emission_peak_if_radiative_eV": 0.81, "emission_width_at_300_K_eV": 0.22}}}}, "agreement": "The functionals r²SCAN, HSE06 and DD-RSH-CAM agree that this defect can turn positive (a donor level), and that it is stable at a charge of +2, +1 and 0. A level counts here however deep it is, and needn't dope the crystal. Of the levels that can be compared, (+1/0) differs most: r²SCAN, HSE06 and DD-RSH-CAM put it 49%, 53% and 50% of the way up their gaps, and differ by 4% of the gap. These results aren't independent: the hybrids start from r²SCAN's structures and spins, or from each other's, and try no other charge, and r²SCAN takes HSE06's band edges.", "formation_energy_from_the_elements_in_mid_gap": {"about": "The guest comes from its element at 0 K, and any atom that it replaces returns to its own, so no compound limits their chemical potentials. The Fermi level is in the middle of HSE06's gap, and each method has its own lowest charge there. The elements have r²SCAN's structures and magnetic orders in each method, but for weak moments and moves worth under 0.05 eV, and any change that r²SCAN found in a larger supercell is added in each. Unless it's noted otherwise, the r²SCAN and rev-vdW-DF2 values are VASP's, shifted by our DFT code's difference from it on single points in r²SCAN. The HSE06 value comes from the same code and supercells as its levels, with no dispersion forces. The rev-vdW-DF2 value comes from single points in VASP on r²SCAN's structures and spins, at each charge within 0.5 eV of the lowest in r²SCAN. HSE06's and rev-vdW-DF2's formation energies haven't been checked against measurements. The charge in mid-gap is 0 in r²SCAN, +1 in HSE06, 0 in rev-vdW-DF2. HSE06's value rests on elemental Mo, and a hybrid is poorly suited to a metal with partly filled d bands.", "r²SCAN": {"program": "VASP, shifted towards our DFT code", "charge": 0, "energy_eV": 3.48}, "HSE06": {"program": "our DFT code", "charge": 1, "energy_eV": 3.3, "by_charge_with_fermi_level_at_valence_band_top_eV": {"+2": 2.07, "+1": 2.47, "0": 3.35}}, "rev-vdW-DF2": {"program": "VASP, shifted towards our DFT code", "charge": 0, "energy_eV": 3.51}, "agreement": {"on_the_sign": "they agree", "spread_eV": 0.21, "spread_as_percent_of_the_mean_size": 6}}, "explaining_quantities": {"about": "These are for the first supercell, and the charges that came out stable, except those whose energy is only an estimate. Each functional relaxes from the last one's structure, and stops once it's predicted to gain under 8 meV more (16 in r²SCAN, after its first step), so distances may be a few hundredths of an Å off its own minimum, or still the last one's. One k-point can split bonds that should be equal, by as much as 6% for a soft centre in a narrow gap, and so a splitting of that size doesn't show a real distortion. A guest's move off its site may be false too. Orbitals are Kohn–Sham ones at the supercell's one k-point, which misses the band edges, and count from that functional's own valence-band top with no correction for the cell's charge, so they aren't transition levels. The nearest atoms needn't all be bonded.", "host_band_edges_on_r²SCAN's_structure_with_the_mean_potentials_aligned": {"r²SCAN": {"valence_band_top_eV": 0.0, "conduction_band_bottom_eV": 1.28}, "HSE06": {"valence_band_top_eV": -0.18, "conduction_band_bottom_eV": 1.49}}, "host_static_permittivity_in_r²SCAN_principal_values": [12.6, 12.6, 12.6], "r²SCAN": {"moments_and_shares": "within VASP's atomic spheres", "by_charge": {"+2": {"nearest_atoms_Å": {"Ga": [2.59, 2.67, 2.69], "Al": [2.61], "As": [2.77, 2.79, 2.8, 2.85, 2.86, 2.91]}, "largest_move_of_a_host_atom_Å": 0.24, "the_cell's_moment_μB": 2, "moment_on_the_guest_μB": 1.42, "highest_filled_orbital": {"eV": 0.08, "percent_on_the_guest": 67}, "lowest_empty_orbital": {"eV": 0.72, "percent_on_the_guest": 64}}, "+1": {"nearest_atoms_Å": {"Ga": [2.59, 2.6, 2.6], "Al": [2.6], "As": [2.79, 2.79, 2.86, 2.86, 2.89, 2.89]}, "largest_move_of_a_host_atom_Å": 0.17, "the_cell's_moment_μB": 1, "moment_on_the_guest_μB": 0.72, "highest_filled_orbital": {"eV": 0.36, "percent_on_the_guest": 61}, "lowest_empty_orbital": {"eV": 1.0, "percent_on_the_guest": 66}}, "0": {"nearest_atoms_Å": {"Ga": [2.54, 2.55, 2.55], "Al": [2.58], "As": [2.86, 2.86, 2.86, 2.86, 2.87, 2.87]}, "largest_move_of_a_host_atom_Å": 0.11, "the_cell's_moment_μB": 0, "highest_filled_orbital": {"eV": 0.65, "percent_on_the_guest": 64}, "lowest_empty_orbital": {"eV": 1.98, "percent_on_the_guest": 39}}}}, "HSE06": {"moments_and_shares": "Hirshfeld's and Voronoi's, in our DFT code", "by_charge": {"+2": {"nearest_atoms_Å": {"Ga": [2.61, 2.69, 2.7], "Al": [2.61], "As": [2.76, 2.77, 2.78, 2.83, 2.84, 2.88]}, "largest_move_of_a_host_atom_Å": 0.25, "the_cell's_moment_μB": 2, "moment_on_the_guest_μB": 1.43, "highest_filled_orbital": {"eV": -0.09, "percent_on_the_guest": 46}, "lowest_empty_orbital": {"eV": 1.24, "percent_on_the_guest": 40}}, "+1": {"nearest_atoms_Å": {"Al": [2.6], "Ga": [2.6, 2.61, 2.62], "As": [2.78, 2.78, 2.84, 2.85, 2.87, 2.87]}, "largest_move_of_a_host_atom_Å": 0.19, "the_cell's_moment_μB": 1, "moment_on_the_guest_μB": 0.71, "highest_filled_orbital": {"eV": 0.28, "percent_on_the_guest": 42}, "lowest_empty_orbital": {"eV": 1.57, "percent_on_the_guest": 44}}, "0": {"nearest_atoms_Å": {"Ga": [2.55, 2.56, 2.56], "Al": [2.58], "As": [2.85, 2.85, 2.85, 2.85, 2.86, 2.86]}, "largest_move_of_a_host_atom_Å": 0.12, "the_cell's_moment_μB": 0, "highest_filled_orbital": {"eV": 0.57, "percent_on_the_guest": 45}, "lowest_empty_orbital": {"eV": 2.38, "percent_on_the_guest": 5}}}}, "DD-RSH-CAM": {"moments_and_shares": "Hirshfeld's and Voronoi's, in our DFT code", "by_charge": {"+2": {"nearest_atoms_Å": {"Al": [2.61], "Ga": [2.62, 2.71, 2.72], "As": [2.76, 2.76, 2.77, 2.81, 2.82, 2.87]}, "largest_move_of_a_host_atom_Å": 0.26, "the_cell's_moment_μB": 2, "moment_on_the_guest_μB": 1.49, "highest_filled_orbital": {"eV": -0.08, "percent_on_the_guest": 46}, "lowest_empty_orbital": {"eV": 1.37, "percent_on_the_guest": 38}}, "+1": {"nearest_atoms_Å": {"Al": [2.59], "Ga": [2.61, 2.62, 2.63], "As": [2.77, 2.77, 2.83, 2.84, 2.86, 2.86]}, "largest_move_of_a_host_atom_Å": 0.19, "the_cell's_moment_μB": 1, "moment_on_the_guest_μB": 0.75, "highest_filled_orbital": {"eV": 0.26, "percent_on_the_guest": 42}, "lowest_empty_orbital": {"eV": 1.69, "percent_on_the_guest": 42}}, "0": {"nearest_atoms_Å": {"Ga": [2.56, 2.57, 2.57], "Al": [2.57], "As": [2.84, 2.84, 2.84, 2.84, 2.85, 2.85]}, "largest_move_of_a_host_atom_Å": 0.12, "the_cell's_moment_μB": 0, "highest_filled_orbital": {"eV": 0.52, "percent_on_the_guest": 45}, "lowest_empty_orbital": {"eV": 2.42, "percent_on_the_guest": 5}}}}}, "structure": {"host": {"relaxed_in": "r²SCAN", "relaxed_by": "our DFT code", "cell": {"a": 5.671}, "sites": [["Ga", "3c", 0, 0.5, 0.5], ["Al", "1a", 0, 0, 0], ["As", "4e", 0.2498, 0.2498, 0.2498]], "starting_structure": "an ordered model of a disordered alloy, made by putting other elements into a structure from the Materials Project or the Crystallography Open Database and relaxing it with the learned potential PET-OMat"}, "defect_in_r²SCAN": {"supercell_vectors_Å": [[-5.671, -5.671, 5.671], [-5.671, 5.671, 5.671], [-5.671, 0.0, -11.342]], "the_16_nearest_atoms_from_the_guest_by_charge_Å": {"+2": [["Ga", -1.42, -1.6, 1.46], ["Al", 1.49, -1.53, -1.51], ["Ga", -1.5, 1.52, -1.61], ["Ga", 1.61, 1.52, 1.52], ["As", -2.77, 0.01, -0.05], ["As", 0.04, 2.79, -0.02], ["As", 0.08, 0.01, 2.79], ["As", 2.85, -0.01, -0.02], ["As", 0.01, -0.02, -2.86], ["As", 0.06, -2.91, -0.05], ["Ga", -4.22, 1.41, 1.39], ["Ga", -1.39, 1.41, 4.22], ["Al", -4.19, -1.45, -1.46], ["Ga", -1.38, 4.24, 1.38], ["Al", 1.48, -1.46, 4.22], ["Al", 1.45, 4.24, -1.44]], "+1": [["Ga", 1.53, 1.52, 1.43], ["Ga", -1.45, -1.58, 1.46], ["Ga", -1.44, 1.52, -1.53], ["Al", 1.49, -1.52, -1.49], ["As", -2.79, -0.03, -0.03], ["As", 0.05, -0.03, 2.79], ["As", 0.01, -0.04, -2.86], ["As", 2.86, -0.04, -0.04], ["As", 0.04, -2.89, -0.04], ["As", 0.02, 2.89, -0.03], ["Ga", -1.37, 1.41, 4.21], ["Ga", -4.22, 1.41, 1.37], ["Al", -4.2, -1.47, -1.45], ["Al", 1.46, -1.46, 4.21], ["Ga", -1.41, 4.27, 1.4], ["Ga", 1.43, 1.39, -4.28]], "0": [["Ga", -1.45, -1.5, 1.46], ["Ga", -1.47, 1.45, -1.5], ["Ga", 1.51, 1.45, 1.46], ["Al", 1.49, -1.48, -1.49], ["As", 0.03, 2.86, -0.03], ["As", 0.04, -0.02, 2.86], ["As", 0.05, -2.86, -0.05], ["As", -2.86, -0.03, -0.02], ["As", 0.03, -0.05, -2.87], ["As", 2.87, -0.04, -0.05], ["Ga", -1.4, 1.4, 4.22], ["Ga", -1.39, 4.24, 1.39], ["Ga", -4.24, 1.41, 1.4], ["Al", -4.23, -1.46, -1.45], ["Al", 1.46, -1.46, 4.23], ["Ga", 4.26, -1.46, 1.4]]}}}, "notes": {"on all the methods": ["Charges from +6 to −4 were calculated, in a supercell of 48 atoms whose images lie 9.8 Å apart. There, at one mean-value k-point, away from Γ, VASP relaxed 172 defect structures with PBEsol, and then, with r²SCAN, the best at each charge that the defect held. A relaxation stops, often at its first step in the second functional, once it is predicted to gain under 4 meV more in the first or 8 meV in the second (16 after its first step), and that gain is counted. One that runs out of steps may have up to 50 meV left. The size correction (after Kumagai and Oba) uses a static permittivity of 12.6. Of the structures in PBEsol, 96 began from random places, at charges of +3, +2, +1 and 0. An earlier best structure at each such charge was also relaxed further in PBEsol, towards a tolerance of 0.2 meV. Where PBEsol left other forms near the best there, the lowest few were relaxed in r²SCAN too. Last, four in PBEsol began from the best structure of a nearby charge. That stage found no clearly lower state that is counted.", "Only its likeliest places and some random ones were calculated, so a lower one may have been missed.", "A guest that takes a host atom's site, and leaves that atom between the others, can count as this defect too, but the search often misses such forms. The values aren't compared with those of the two as separate defects, which may cost less.", "Only the nearest neighbours are listed, so longer bonds may be left out.", "Every value leaves out spin–orbit coupling, which in r²SCAN narrows the host's gap by 0.10 eV (8%).", "The host was relaxed with its symmetry kept. On a coarser k-mesh that both codes took, VASP's gap with the supercell's PAW files differs from our DFT code's in HSE06 by −0.017 eV (−1.0%), and in DD-RSH-CAM by −0.084 eV (−4.5%). The conduction-band bottom is set by our DFT code's gap, so depths below it from VASP's cells would change by as much against VASP's own.", "DD-RSH-CAM's share of exact exchange comes from the electronic permittivity in r²SCAN, and wasn't made self-consistent. Fitted to the screening in the random-phase approximation on r²SCAN's bands, its inverse range is 1.20 Å⁻¹.", "The search can still miss a lower structure. In 91 settled defects of a random sample, twelve further random starting structures at each charge that they held lowered the least energy at some Fermi level by over 0.1 eV in 11, in r²SCAN's first supercell. The median of those falls was 0.4 eV (17% of the gap), and the largest 1.9 eV. Counting unstable charges too, 27 of 424 states fell by over 0.1 eV. This record's search had one more round than was tested there, and how often that still misses a structure wasn't measured.", "To scale any error here, 0.1 eV is 6% of this crystal's gap in HSE06. The tests and other runs of ours that the methods' notes cite mostly used earlier builds of the programs."], "on r²SCAN": ["Aligned by the mean electrostatic potential, HSE06's valence-band top lies 0.18 eV below r²SCAN's, and its conduction-band bottom 0.21 eV above r²SCAN's, whose gap is 1.28 eV with the supercell's settings. Unless it is said below, a deep level stays put while those edges move, so its depth changes by that edge's shift.", "With r²SCAN, VASP also relaxed the states that are stable or nearly so in a larger supercell, of 96 atoms whose images lie 13.9 Å apart, and corrected them likewise. That changed their energies by 0.00 eV at +3, +0.05 eV at +2, +0.05 eV at +1 and 0.00 eV at 0. In that cell they and the perfect crystal were last relaxed with four k-points in place of one, which by itself changed their energies by up to 0.07 eV. The results include those changes, while the structures and the relaxation that follows a capture are the first cell's. Any other charge takes the change of the nearest one that was repeated. Counting from the valence-band top, the first cell alone gave (+2/+1) at 0.36 eV; (+1/0) at 0.88 eV.", "At a charge of +2, with two unpaired electrons and 83% of the atoms' spin on one Mo, it has 3 Ga at 2.59 to 2.69 Å, 1 Al at 2.61 Å and 6 As at 2.77 to 2.91 Å. At a charge of +1, with one unpaired electron and 82% of the atoms' spin on one Mo, it has 3 Ga at 2.59 Å, 1 Al at 2.60 Å and 6 As at 2.79 to 2.89 Å. At a charge of 0, it has 3 Ga at 2.55 Å, 1 Al at 2.58 Å and 6 As at 2.86 Å.", "These energies put the crystal 3 meV per atom above its competing phases of other formulas, which is within the functional's error, so it is taken as level with them, which narrows the chemical potentials' range or fixes them. From its element at 0 K, whatever else that would form, it costs 0.13 eV less.", "At a charge of +1 the defect can capture an electron from the conduction-band bottom, which frees 0.85 eV. The atoms then move, by 1.8 amu^½ Å in mass-weighted distance, and give 0.13 eV to phonons, so the emission peaks at 0.72 eV. Of that relaxation, 0.03 eV is the correction for the cell's size, mostly for the ions' polarisation beyond it. The motion and its forces are only those within the cell. By the forces that set off that motion, the phonons' mean energy is 28 meV, and so the Huang–Rhys factor is 4.6. That makes the band 0.14 eV wide at half its height in the cold, and 0.20 eV at 300 K. The two states' parabolas cross 1.0 eV up, which is the classical barrier to capture without light. Any error in HSE06's gap passes into these energies. Stiff modes rule the phonons' mean energy, so the Huang–Rhys factor is a lower bound. This isn't the light of a transition within Mo's own d or f shells, which wasn't calculated. In our tests of an earlier version of this method in GaN, emission peaks were 0.15 to 0.9 eV too low, or 4 to 26% of its gap.", "Where Mo has a partly filled d or f shell, its levels are less sure, since r²SCAN misplaces such a shell.", "With the Fermi level at the valence-band top, the formation energy is 5.82 eV at a charge of +6, 4.71 eV at +5, 3.80 eV at +4, 8.52 eV at −2, 11.08 eV at −3 and 13.73 eV at −4. By these runs those charges are never stable, and in a larger cell the defect may not keep them.", "At a charge of −1, where it isn't stable, the last carriers may be the band's own, which only so small a cell holds near the defect. The size correction reaches 1.8 eV in the first supercell, so the energy at a charge of +3 is less sure.", "The chemical potentials rest on energies at 0 K in r²SCAN, by our DFT code, of the elements, the host and any competing phases, each relaxed within its symmetry and searched for lower magnetic states in small cells. Those phases were picked from lists of known and predicted crystals by earlier calculations and learned potentials' estimates, so one may have been missed. Unmeasured cells that seem to be only the host with a little of the guest weren't counted."], "on HSE06": ["Our DFT code then relaxed the perfect cell and eleven of the defect's structures in HSE06, on the same lattice. The perfect cell's atoms hardly moved. The valence-band top and the gap of 1.67 eV are HSE06's by our DFT code for the crystal's own cell, whose atoms were relaxed likewise, but on a k-mesh and with its symmetry kept. That hardly changed the gap.", "At each structure's end our DFT code searched for a lower electronic state, with the net spin free. The atoms were held in that search, so it can miss a state that is lower only once they have moved. For the states that count it found none more than 0.03 eV lower.", "With r²SCAN, VASP also relaxed the states that are stable or nearly so in a larger supercell, of 96 atoms whose images lie 13.9 Å apart, and corrected them likewise. That changed their energies by 0.00 eV at +3, +0.05 eV at +2, +0.05 eV at +1 and 0.00 eV at 0. In that cell they and the perfect crystal were last relaxed with four k-points in place of one, which by itself changed their energies by up to 0.07 eV. HSE06 wasn't run in that cell, and its energies at those charges are given the same changes. Any other charge takes the change of the nearest one that was repeated.", "As the Fermi level rises through the gap, the defect's charge goes from +2 to +1, then 0. (+2/+1) lies 0.40 eV above the valence-band top and 1.28 eV below the conduction-band bottom. (+1/0) lies 0.88 eV above the valence-band top and 0.79 eV below the conduction-band bottom. No negative state was found to be stable in the gap.", "Counting from the valence-band top, the study from r²SCAN's energies, in the same gap, has (+2/+1) at 0.36 eV; (+1/0) at 0.82 eV.", "At a charge of +2, with two unpaired electrons and 72% of the atoms' spin on one Mo, it has 3 Ga at 2.61 to 2.70 Å, 1 Al at 2.61 Å and 6 As at 2.76 to 2.88 Å. At a charge of +1, with one unpaired electron and 70% of the atoms' spin on one Mo, it has 3 Ga at 2.61 Å, 1 Al at 2.60 Å and 6 As at 2.78 to 2.87 Å. At a charge of 0, it has 3 Ga at 2.56 Å, 1 Al at 2.58 Å and 6 As at 2.85 Å.", "The defect's own relaxation in HSE06 gained 0.02 eV at +6, 0.02 eV at +5, 0.01 eV at +4, 0.01 eV at +3, 0.01 eV at +2, 0.01 eV at +1, 0.00 eV at 0, 0.00 eV at −1, 0.02 eV at −2, 0.02 eV at −3 and 0.03 eV at −4.", "At a charge of 0 the defect can capture a hole from the valence-band top, which frees 0.88 eV. The atoms then move, by 1.8 amu^½ Å in mass-weighted distance, and give 0.15 eV to phonons, so the emission peaks at 0.74 eV. Of that relaxation, 0.03 eV is the correction for the cell's size, mostly for the ions' polarisation beyond it. The motion and its forces are only those within the cell. By the forces that set off that motion, the phonons' mean energy is 28 meV, and so the Huang–Rhys factor is 5.3. That makes the band 0.15 eV wide at half its height in the cold, and 0.22 eV at 300 K. The two states' parabolas cross 0.91 eV up, which is the classical barrier to capture without light. Any error in HSE06's gap passes into these energies. Stiff modes rule the phonons' mean energy, so the Huang–Rhys factor is a lower bound. This isn't the light of a transition within Mo's own d or f shells, which wasn't calculated. This hybrid's light, as it's calculated here, wasn't checked against measurement.", "Where Mo has a partly filled d or f shell, its levels are less sure, since its starting structures and spins come from semilocal functionals, and a hybrid too can misplace such a shell."], "on DD-RSH-CAM": ["Our DFT code then relaxed the perfect cell and eleven of the defect's structures in DD-RSH-CAM, on the same lattice. The perfect cell's atoms moved by up to 0.01 Å, which gained 0.01 eV, and the defect's structures were given the same moves beforehand. The valence-band top and the gap of 1.89 eV are DD-RSH-CAM's by our DFT code for the crystal's own cell, whose atoms were relaxed likewise, but on a k-mesh and with its symmetry kept. That widened the gap by 0.01 eV. DD-RSH-CAM's share of exact exchange falls from 100% at short range to 9% at long range, which is the inverse of the crystal's electronic permittivity, and is half way between at 0.4 Å.", "At each structure's end our DFT code searched for a lower electronic state, with the net spin free. The atoms were held in that search, so it can miss a state that is lower only once they have moved. For the states that count it found none more than 0.03 eV lower.", "With r²SCAN, VASP also relaxed the states that are stable or nearly so in a larger supercell, of 96 atoms whose images lie 13.9 Å apart, and corrected them likewise. That changed their energies by 0.00 eV at +3, +0.05 eV at +2, +0.05 eV at +1 and 0.00 eV at 0. In that cell they and the perfect crystal were last relaxed with four k-points in place of one, which by itself changed their energies by up to 0.07 eV. DD-RSH-CAM wasn't run in that cell, and its energies at those charges are given the same changes. Any other charge takes the change of the nearest one that was repeated.", "As the Fermi level rises through the gap, the defect's charge goes from +2 to +1, then 0. (+2/+1) lies 0.47 eV above the valence-band top and 1.42 eV below the conduction-band bottom. (+1/0) lies 0.94 eV above the valence-band top and 0.95 eV below the conduction-band bottom. No negative state was found to be stable in the gap.", "Counting from the valence-band top, the study from r²SCAN's energies, in HSE06's gap of 1.7 eV, has (+2/+1) at 0.36 eV; (+1/0) at 0.82 eV. That puts (+2/+1) 1.31 eV and (+1/0) 0.85 eV below HSE06's conduction-band bottom.", "At a charge of +2, with two unpaired electrons and 74% of the atoms' spin on one Mo, it has 1 Al at 2.61 Å, 3 Ga at 2.62 to 2.72 Å and 6 As at 2.76 to 2.87 Å. At a charge of +1, with one unpaired electron and 73% of the atoms' spin on one Mo, it has 1 Al at 2.59 Å, 3 Ga at 2.62 Å and 6 As at 2.77 to 2.86 Å. At a charge of 0, it has 3 Ga at 2.56 Å, 1 Al at 2.57 Å and 6 As at 2.84 Å.", "In DD-RSH-CAM some of the charge is in a band at a charge of +4 and −1, so those are left out.", "The defect's own relaxation in DD-RSH-CAM gained 0.01 eV at +6, 0.01 eV at +5, 0.03 eV at +3, 0.02 eV at +2, 0.02 eV at +1, 0.01 eV at 0, 0.02 eV at −2, 0.02 eV at −3 and 0.04 eV at −4.", "At a charge of +1 the defect can capture an electron from the conduction-band bottom, which frees 0.95 eV. The atoms then move, by 1.9 amu^½ Å in mass-weighted distance, and give 0.15 eV to phonons, so the emission peaks at 0.81 eV. Of that relaxation, 0.03 eV is the correction for the cell's size, mostly for the ions' polarisation beyond it. The motion and its forces are only those within the cell. By the forces that set off that motion, the phonons' mean energy is 26 meV, and so the Huang–Rhys factor is 5.7. That makes the band 0.15 eV wide at half its height in the cold, and 0.22 eV at 300 K. The two states' parabolas cross 1.1 eV up, which is the classical barrier to capture without light. Any error in DD-RSH-CAM's gap passes into these energies. Stiff modes rule the phonons' mean energy, so the Huang–Rhys factor is a lower bound. This isn't the light of a transition within Mo's own d or f shells, which wasn't calculated. This hybrid's light, as it's calculated here, wasn't checked against measurement.", "Where Mo has a partly filled d or f shell, its levels are less sure, since its starting structures and spins come from semilocal functionals, and a hybrid too can misplace such a shell."]}, "run_times": ["HSE06 single point, with a search for lower states, in our DFT code, 2 runs (48 to 49 atoms): 113 to 301 s each on 8 vCPUs (AMD EPYC).", "HSE06 relaxation, with a search for lower states, in our DFT code, 12 runs (48 to 49 atoms): 70 to 637 s each on 8 vCPUs (AMD EPYC, Intel Xeon).", "HSE06 band edges of the host in our DFT code (8 atoms): 5 s on 16 vCPUs (AMD EPYC).", "HSE06 relaxation of the host's own cell in our DFT code (8 atoms): 14 s on 8 vCPUs (AMD EPYC).", "HSE06 band edges of the host in our DFT code (8 atoms): 12 s on 8 vCPUs (AMD EPYC).", "DD-RSH-CAM single point, with a search for lower states, in our DFT code, 2 runs (48 to 49 atoms): 141 to 282 s each on 8 vCPUs (AMD EPYC, Intel Xeon).", "DD-RSH-CAM relaxation, with a search for lower states, in our DFT code, 12 runs (48 to 49 atoms): 105 to 1,141 s each on 8 vCPUs (AMD EPYC, Intel Xeon).", "DD-RSH-CAM band edges of the host in our DFT code (8 atoms): 8 s on 16 vCPUs (AMD EPYC).", "DD-RSH-CAM relaxation of the host's own cell in our DFT code (8 atoms): 29 s on 8 vCPUs (Intel Xeon).", "DD-RSH-CAM band edges of the host in our DFT code (8 atoms): 76 s on 8 vCPUs (Intel Xeon).", "HSE06 single point of a reference in our DFT code (1 atoms): 11 s on 8 vCPUs (AMD EPYC).", "r²SCAN single point, with a search for lower states, in our DFT code, 4 runs (48 to 49 atoms): 39 to 75 s each on 8 vCPUs (AMD EPYC).", "r²SCAN single point of a reference in our DFT code (1 atoms): 4 s on 8 vCPUs (AMD EPYC).", "G₀W₀ of the host in our DFT code (8 atoms): 11 s on 16 vCPUs (AMD EPYC).", "G₀W₀ of a doped supercell in our DFT code (49 atoms): 52 s on 16 vCPUs (AMD EPYC)."]}